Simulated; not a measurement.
{"formula": "CaIrInSn", "space_group": "Cmc2_1", "property": "band gap", "method": {"name": "HSE06, without phonons or spin–orbit coupling", "program": "dft", "known_error": "In our tests HSE06 closed several narrow gaps, of up to 0.3 eV, and an optical one of 0.75 eV. A zero can also be false where the real crystal has a lower symmetry."}, "values": {"band_gap_eV": 0.0, "band_gap_with_spin_orbit_eV": null}, "structure": {"cell": {"a": 4.358, "b": 10.683, "c": 7.665}, "sites": [["Ca", "4a", 0, 0.0669, 0], ["Ir", "4a", 0, 0.2135, 0.495], ["In", "4a", 0, 0.3584, 0.1974], ["Sn", "4a", 0, 0.3484, 0.7967]], "relaxed_in": "r²SCAN", "starting_structure": "a calculated one from the Open Quantum Materials Database"}, "ground_state": {"method": "r²SCAN", "program": "dft", "energy_above_hull_meV_per_atom": 0, "band_gap_eV": 0.0, "band_gap_with_spin_orbit_eV": 0.0, "magnetic_order": "none"}, "notes_on_the_results": {"notes": ["HSE06 with spin–orbit coupling wasn't run, since so plain a metal would have no gap with it either."]}, "run_times": {"this_property": ["HSE06 single point with band energies (8 atoms, 108 k-points, bands at 7 k-points): 40 s on 16 vCPUs (AMD EPYC)."]}}